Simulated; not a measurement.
{"formula": "ScTiPdPt", "space_group": "F-43m", "property": "orbital make-up of the electronic states", "method": {"name": "r²SCAN, with Löwdin's projections of the states", "program": "our DFT code", "known_error": "In our tests on 61 crystals, our DFT code and VASP agreed within 0.05 eV on a centre and 1 point on a share nine times in ten, but another choice of orbitals often changes a share by 10 to 60% of itself, and typically moves a centre by 0.1 eV, or by 0.3 for an early metal's d and 0.7 for a metal's p."}, "notes": ["Our DFT code projects the states on free atoms' orbitals, made orthogonal by Löwdin's method, and our own script averages over energy, so counts and shares are approximate.", "A shell's centre is the mean energy of the middle 80% of its filled states, over all its element's atoms, and its marks are the means around their 10% and 90% points. Its count includes its share of the bonds, so a formally empty shell has one too.", "Energies are from the Fermi level, and states are counted down to −12 eV, or −17 for Sc 3d and Ti 3d. A shell may have gaps between its marks, so its centre is a mean and needn't be a level. Weight in a distant band can pull a mark far out, and the centre too.", "Densities of states are of both spins, and are converged to about 5%, except beside narrow peaks and in dips. Those at the Fermi level are averaged over about 0.1 eV, so beside a steep edge they take in its tail.", "The rest of the states lies in shells that aren't named, such as most elements' outer s, or in no orbital, as between the atoms. Most metals' empty p shells aren't projected on, so their neighbours' counts and shares take in part of that weight.", "The d shell of Sc is wide enough to take in part of the neighbours' states, so its weight in the filled states and at the Fermi level can be too high.", "These states are calculated without spin–orbit coupling, which would split Pt 5d."], "values": {"filled_shells": {"Sc 3d": {"electrons_per_atom": 1.8, "centre_eV": -3.03, "lower_mark_eV": -5.3, "upper_mark_eV": -0.3}, "Ti 3d": {"electrons_per_atom": 2.8, "centre_eV": -2.22, "lower_mark_eV": -4.9, "upper_mark_eV": -0.2}, "Pd 4d": {"electrons_per_atom": 9.3, "centre_eV": -3.79, "lower_mark_eV": -5.1, "upper_mark_eV": -2.3}, "Pt 5d": {"electrons_per_atom": 8.9, "centre_eV": -4.17, "lower_mark_eV": -5.1, "upper_mark_eV": -2.6}}, "states_at_the_fermi_level_per_eV_per_atom": 1.0, "mean_states_per_eV_per_atom_in_ranges_from_the_fermi_level": {"−1.5 to 0 eV": 0.56, "−0.3 to 0 eV": 0.85, "0 to 0.3 eV": 1.25, "0 to 1.5 eV": 1.49}, "shares_at_the_fermi_level_percent": {"Ti 3d": 50, "Sc 3d": 17, "Pd 4d": 8, "Pt 5d": 8, "the rest": 17}, "states_at_the_fermi_level_per_eV_per_atom_of_its_element": {"Sc 3d": 0.67, "Ti 3d": 2.02, "Pd 4d": 0.32, "Pt 5d": 0.32}}, "structure": {"cell": {"a": 6.441}, "sites": [["Sc", "4a", 0, 0, 0], ["Ti", "4b", 0.5, 0.5, 0.5], ["Pd", "4c", 0.25, 0.25, 0.25], ["Pt", "4d", 0.75, 0.75, 0.75]], "relaxed_in": "r²SCAN", "starting_structure": "a calculated one from the Alexandria database"}, "ground_state": {"method": "r²SCAN", "program": "our DFT code", "energy_above_hull_meV_per_atom": 106, "magnetic_order": "none"}, "notes_on_the_results": {"notes": ["Within 1.5 eV of the Fermi level the density of states, per eV and atom and averaged over about 0.1 eV, is highest (2.16) at +0.80 eV. Within 1.5 eV of the Fermi level it is lowest (0.29) at −1.20 eV."]}, "run_times": {"this_property": ["Our DFT code, r²SCAN single point with density of states (4 atoms, 10×10×10 k-mesh, 18×18×18 k-mesh for the density of states): 13 s on 4 vCPUs (AMD EPYC)."]}}